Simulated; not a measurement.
{"fragment": "CH3C(C)NH2", "formula": "C3H5N", "face": "Pt(111)", "about": "Part of a network of reactions for the thermal atomic layer deposition of Pt on itself. The slab was cut from the crystal at rev-vdW-DF2's lattice (a = 3.954 Å), and is 6.8 Å thick, with its lowest 50% of atoms held. In rev-vdW-DF2's tests of this slab with Cl, CO and an adatom, a finer k-mesh than the energies' moved an energy of adsorption by up to 0.02 eV (1.5%), a wider cell (where the site was the same) by 0.03 eV (1.7%), and more held layers by 0.04 eV (2.7%), where the percentages are of those energies' mean size.", "method": "Plane-wave PAW DFT. rev-vdW-DF2 made the structures and vibrations, from starts that learned potentials proposed, and r²SCAN+rVV10, optB88-vdW and RPBE are single points on those structures. optB88-vdW is close kin to rev-vdW-DF2, so their agreement shows little, and RPBE has no dispersion, so it binds large fragments too weakly. A star marks what is adsorbed. Each fragment is alone in its cell on a clean face, where a film that grows is crowded and rough. Energies are electronic, with no zero-point energy unless they say so. The slab is Pt76, with its lowest 38 atoms held, in a cell of 1.29 nm² by 25 Å, with a dipole correction. Its k-mesh is 2×2 shifted for structures and 3×3 shifted for energies, which are extrapolated from a Gaussian smearing of 0.2 eV. Each energy had a search for lower electronic states. rev-vdW-DF2's also tested for a magnet, and the other methods have spin only where it found one. Free molecules and solids were relaxed in rev-vdW-DF2 too, in cells and meshes of their own, and each method has one cutoff for them and the slab. Atoms count as bonded within 1.22 times the sum of their covalent radii plus 0.1 Å, and hollows of different stacking aren't told apart. Wavenumbers are with the slab held still, so by the reduced mass the stretch of a bond to one of its atoms is too low, by up to about half where that atom is much the lighter.", "search": "The learned potential PET-MAD relaxed 112 starts, which were made by docking it at random sites. It then tried 64 changes to the lowest. Another learned potential relaxed 144 more starts. DFT relaxed 4 of the proposed structures.", "known_errors": ["Against 9 binding energies of H, O and small molecules on Ru, Rh and Ir, derived from measurements, the mean absolute error was 0.33 eV (29% of the mean size) in rev-vdW-DF2, 0.49 (43%) in r²SCAN+rVV10, 0.33 (29%) in optB88-vdW and 0.29 (25%) in RPBE. In rev-vdW-DF2, all of them were too strong. RPBE's error is mostly that of NH₃ and two alkanes, which it binds too weakly or not at all. In rev-vdW-DF2, 7 differences between them of over 0.2 eV (0.61 on average) were 25% off, and 100% had the right sign. So rev-vdW-DF2 missed our pass mark (0.2 eV and 25%, with differences under 50% off and 85% right in sign). Trends between faces are barely tested. No measured case had a halogen, a precursor or a large ligand, or was on Mo or a compound.", "A random 75 early fragments were searched again, about three times as hard and from another seed. In rev-vdW-DF2 that found a state over 0.1 eV lower (3% of a mean formation energy) in 6 of them, by at most 0.8 eV. The larger ones among them had had about 50 to 65 starts on PET-MAD, where later ones have 112."], "first_starts_that_became_something_else_on_PET-MAD": {"cyclo[C(CH3)CNH2]*": 1}, "formation_energy_eV": {"reaction": "3 CH4(g) + NH3(g) → CH3C(C)NH2* + 5 H2(g)", "rev-vdW-DF2": 1.9, "r²SCAN+rVV10": 2.07, "optB88-vdW": 1.95, "RPBE": 3.28, "range": "1.38 eV, 60% of their mean size (0.17 eV without RPBE)", "signs": "agree"}, "in_rev-vdW-DF2": {"bonded": "C to 3 Pt", "bonds_to_the_slab_Å": {"C1–Pt(s)": [2.0, 2.0, 2.04]}, "own_bonds_Å": {"C1–C2": 1.43, "C2–C3": 1.49, "C3–H4": 1.1, "C3–H5": 1.1, "C3–H6": 1.1, "C2–N7": 1.33, "N7–H8": 1.02, "N7–H9": 1.02}, "bader_charge_e": 0.23, "bader_charges_e": {"C1": -0.23, "C2": 0.56, "C3": 0.03, "H4": 0.02, "H5": 0.07, "H6": 0.05, "N7": -1.12, "H8": 0.43, "H9": 0.41}, "work_function_eV": {"clean": 5.95, "with_it": 4.56}, "d_band_centre_of_the_bonded_atoms_when_clean_eV": -2.18, "largest_move_of_a_slab_atom_Å": 0.15, "wavenumbers_cm-1": "50 73 93 122 245 293 407 475 493 534 651 658 891 990 1002 1067 1346 1359 1385 1420 1444 1584 2931 2996 3020 3332 3537", "poses_and_their_eV_above_it_on_the_structures_mesh": [["C to 3 Pt", 0.0], ["C to 3 Pt", 0.18], ["C to 3 Pt; C to 1 Pt; N to 1 Pt", 0.26], ["C to 3 Pt; C to 1 Pt; N to 1 Pt", 0.46]], "structure_Å": "C1 0.00 0.00 1.18; C2 -0.28 0.29 2.55; C3 0.50 1.31 3.32; H4 -0.14 1.83 4.05; H5 0.94 2.05 2.64; H6 1.31 0.81 3.86; N7 -1.21 -0.42 3.19; H8 -1.73 -1.12 2.66; H9 -1.52 -0.16 4.12; Pt(s) -0.66 -1.55 0.10; Pt(s) -1.02 1.39 0.09; Pt(s) 1.68 0.19 0.12"}, "run_times": ["a search for a fragment's poses with the learned potential PET-MAD (85 atoms): 665 s on 16 vCPUs (AMD EPYC).", "relaxations with a learned potential, and not DFT (85 atoms): 17 s on one shared H100.", "rev-vdW-DF2 relaxation of a slab, 5 runs (76 to 85 atoms): 85 to 616 s each on 16 vCPUs (AMD EPYC, Intel Xeon).", "rev-vdW-DF2 single point on a slab, with a search for lower electronic states, 3 runs (76 to 85 atoms): 26 to 482 s each on 16 vCPUs (AMD EPYC).", "r²SCAN+rVV10 single point on a slab, with a search for lower electronic states, 2 runs (76 to 85 atoms): 201 to 944 s each on 16 vCPUs (AMD EPYC, Intel Xeon).", "optB88-vdW single point on a slab, with a search for lower electronic states, 2 runs (76 to 85 atoms): 106 to 108 s each on 16 vCPUs (AMD EPYC, Intel Xeon).", "RPBE single point on a slab, with a search for lower electronic states, 2 runs (76 to 85 atoms): 88 to 96 s each on 16 vCPUs (AMD EPYC, Intel Xeon).", "rev-vdW-DF2 force constants of an adsorbate by finite differences in the DFT code, 2 runs (85 atoms): 513 to 676 s each on 16 vCPUs (AMD EPYC)."]}